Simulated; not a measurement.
{"material": "amorphous Al₅₇B₃₅Si₈ oxide", "nominal_atomic_percent": {"Al": 22.44, "B": 13.78, "O": 60.63, "Si": 3.15}, "how_its_cells_were_made": "The learned potential PET-MAD-S 1.6 cooled 6 melts of about 100 atoms (starting temperature 3400 to 3900 K) at 92 to 110 K/ps, with its pressure corrected to DFT's, to 45% of their starting temperature, and then to 300 K in a few ps. VASP, in r²SCAN+rVV10 without spin, then relaxed each glass's atoms and volume at 0 K. Springs kept the hot anions from pairing. So fast a quench leaves more disorder than a real glass has, and the composition may really crystallise or unmix.", "cells": 6, "density": {"method": "The volume that VASP's r²SCAN+rVV10 gave after the learned potential's quench.", "known_error": "It was 4% from the measured density (root mean square) in 45 oxide glasses and dense films.", "g_per_cm3": 2.72}, "thermal_conductivity": {"method": "Calculated by the harmonic theory of Allen and Feldman, in r²SCAN+rVV10 without spin, by our plane-wave PAW DFT code. That relaxed each cell's atoms again at its volume, to 0.003 eV/Å, and found its force constants by perturbation theory, at 500 eV and Γ. They were interpolated to 4×4×4 wavevectors, with the long-ranged forces of the Born charges. A mode's diffusivity sums its couplings to the others by the heat flux, and we gave that sum's delta function a Gaussian's standard deviation of 1.6 to 1.7 meV, which is four spacings of the lower half of the modes. The modes have Bose–Einstein statistics, and the structure is frozen at every temperature. Anharmonicity, the long free paths of sound waves, any electrons' heat and a film's interfaces are left out.", "known_error": "It usually reads low, and it failed its check on films. For about 55 bulk oxide glasses at room temperature, it gave a median 0.8 of the measured value, and 0.65 to 1.1 for eight in ten. About a quarter of those were measured as diffusivities, which we multiplied by our own heat capacities. For 19 oxide and nitride films the median was 0.8 too, but that range was 0.5 to 1.6, and it predicted the changes between one laboratory's films no better than assuming none. In–Zn and In–Ga–Zn oxides read 0.45 to 0.75, and no oxide of Hf or Zr could be checked. Other temperatures are nearly unchecked, and the cold values can be much lower still, as Si₃N₄'s was at 100 K.", "numerical_tests": "In tests on three to fourteen oxide cells each, other k-points, a higher cutoff or HSE06 moved the value at 300 K by under 2%. Twice the atoms moved Al₂O₃'s by 2%, and SiO₂'s by −1 ± 8%. VASP's force constants, with our own sum, agreed within 3% in two cells.", "cautions": ["Some of these results are doubtful; see the notes after them."], "at_300_k_w_per_m_k": 1.03, "its_standard_error_over_the_cells": 0.02, "by_cell_at_300_k_w_per_m_k": {"1": 0.997, "2": 1.0, "3": 1.08, "4": 1.11, "5": 1.01, "6": 0.982}, "thermal_diffusivity_at_300_k_mm2_per_s": 0.468, "by_temperature_w_per_m_k": {"100 K": 0.44, "150 K": 0.656, "200 K": 0.819, "250 K": 0.94, "300 K": 1.03, "400 K": 1.15, "500 K": 1.22, "600 K": 1.27}, "notes_on_the_results": {"cautions": ["In cell 1, some interpolated modes away from Γ are imaginary, and are left out."]}}, "minimum_thermal_conductivity": {"method": "Cahill and Pohl's formula, for comparison, with the speeds of sound from Voigt's averages of VASP's r²SCAN+rVV10 elastic constants. For those a learned potential proposed how the ions follow a strain.", "known_error": "For about 75 oxides and nitrides, the value at 300 K was a median 1.0 times the measured one, and 0.7 to 1.6 for eight in ten. Such cells' Young's moduli average about a fifth under the measured ones, so the speeds are probably a tenth low.", "longitudinal_and_transverse_speeds_km_per_s": [6.96, 4.0], "at_300_k_w_per_m_k": 1.3, "at_high_temperature_w_per_m_k": 1.7}, "thermodynamics": {"method": "Our harmonic sums over the same r²SCAN+rVV10 modes of our DFT code, at constant volume.", "known_error": "They weren't checked against measurements. They leave out anharmonicity, expansion, the glass transition and the configurational entropy.", "heat_capacity_j_per_g_k": {"100 K": 0.252, "150 K": 0.422, "200 K": 0.574, "250 K": 0.703, "300 K": 0.809, "400 K": 0.967, "500 K": 1.07, "600 K": 1.15}, "vibrational_entropy_at_300_k_j_per_k_and_mole_of_atoms": 12.7, "zero_point_energy_mev_per_atom": 106.0}, "vibrations": {"method": "Our sums over the same harmonic r²SCAN+rVV10 modes and Allen–Feldman diffusivities of our DFT code, with the cells pooled. A participation ratio is 1 where all atoms share a mode's energy equally.", "known_error": "They weren't checked against measurements. In four cells of various glasses, VASP's wavenumbers agreed within about 5 cm⁻¹ (root mean square). So small a cell describes the lowest band poorly, and overstates a localised mode's participation ratio.", "columns": ["per cent of the modes", "their mean diffusivity in mm²/s", "per cent of the conductivity at 300 K", "their mean participation ratio at Γ", "per cent of the infrared intensity at Γ, by the Born charges of every cell"], "by_wavenumber_per_cm": {"0 to 100": [3.5, 0.967, 12.3, 0.31, 0.2], "100 to 200": [10.9, 0.633, 23.9, 0.44, 1.2], "200 to 300": [12.4, 0.543, 21.7, 0.45, 2.4], "300 to 400": [11.8, 0.462, 15.8, 0.44, 5.0], "400 to 500": [10.5, 0.397, 10.4, 0.42, 7.7], "500 to 600": [9.6, 0.336, 6.8, 0.4, 8.5], "600 to 700": [9.9, 0.264, 4.5, 0.34, 11.1], "700 to 800": [8.6, 0.217, 2.6, 0.28, 11.0], "800 to 900": [5.7, 0.185, 1.1, 0.18, 8.6], "900 to 1000": [4.1, 0.119, 0.4, 0.12, 5.5], "1000 to 1100": [3.1, 0.072, 0.1, 0.1, 4.6], "1100 to 1200": [2.3, 0.087, 0.1, 0.07, 5.7], "1200 to 1300": [2.6, 0.156, 0.1, 0.07, 8.9], "1300 to 1400": [1.4, 0.103, 0.0, 0.04, 5.6], "1400 to 1500": [2.3, 0.162, 0.1, 0.06, 8.9], "1500 to 1600": [1.3, 0.174, 0.0, 0.05, 5.0]}}, "dielectric_response": {"method": "Perturbation theory in r²SCAN+rVV10 by our DFT code, on a shifted 2×2×2 mesh, with the ions' part from the harmonic modes at Γ. One soft mode can dominate that part in a cell, so these are medians over every cell.", "known_error": "These weren't themselves checked against measurements. In 356 oxide cells both constants were a median 2% above those of a method in VASP, whose static constant erred by about 25% against measured oxides. That one was 1.6 to 1.8 times too high for five of nine films with much La or Zr, and only 0.4 to 0.6 of the four highest measured constants, those of Nb₂O₅, SrTa₂O₆, LaLuO₃ and a bismuth borate.", "electronic_dielectric_constant": 2.57, "static_dielectric_constant": 6.77, "mean_born_charges_e": {"Al": 2.8, "B": 2.17, "O": -1.69, "Si": 3.15}}, "run_times": ["r²SCAN+rVV10 relaxation, perturbation theory with a field and Allen–Feldman sums in our DFT code, 6 runs (99 to 102 atoms): 313 to 336 s each on 16 vCPUs (AMD EPYC)."]}